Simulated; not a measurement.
{"formula": "TlYMgBr6", "space_group": "P-31c", "property": "spin–orbit splittings at the band edges", "method": {"name": "r²SCAN with spin–orbit coupling", "program": "dft", "known_error": "In our tests on 11 semiconductors with no atom heavier than tellurium, r²SCAN's split-off energies were typically 5% under the measured ones (in Carrier and Wei, arXiv:cond-mat/0403409), while its gaps are usually too narrow, and its spin splittings have had only one test against measurement (Sakano et al., arXiv:1205.3005)."}, "notes": ["The bands, and so the gap, were made self-consistent with spin–orbit coupling, with no atom moved.", "The crystal has an inversion, which with time reversal keeps every level twofold, so no band's spins are split.", "The remaining notes are on the crystal's structure and ground state.", "The gap of a halide in r²SCAN+rVV10 is typically 25 to 35% too narrow, by our tests.", "With spin–orbit coupling a gap in r²SCAN+rVV10 is usually too narrow, so it needn't be nearer the real one than the gap without."], "structure": {"cell": {"a": 7.089, "c": 13.919}, "sites": [["Tl", "2b", 0, 0, 0], ["Y", "2c", "1/3", "2/3", 0.25], ["Mg", "2d", "2/3", "1/3", 0.25], ["Br", "12i", 0.0122, 0.3797, 0.6365]], "relaxed_in": "r²SCAN+rVV10", "starting_structure": "a calculated one from the Alexandria database"}, "values": {"r²SCAN_gap_without_the_coupling_eV": 3.97, "r²SCAN_gap_with_the_coupling_eV": 3.8, "valence_top_at": "Γ", "conduction_bottom_at": "Γ", "valence_spin_splitting_meV": 0, "valence_spin_splitting_coefficient_α_eV_Å": 0, "conduction_spin_splitting_meV": 0, "conduction_spin_splitting_coefficient_α_eV_Å": 0}, "ground_state": {"method": "r²SCAN+rVV10", "program": "dft", "energy_above_hull_meV_per_atom": 35, "magnetic_order": "none"}, "notes_on_the_results": {"notes": ["Without the coupling, neither edge is a threefold level that lies clear of the other bands, so no split-off energy is given."]}, "run_times": {"this_property": ["r²SCAN single point, 2 runs (18 atoms): 13 s (32 k-points) and 17 s (75 k-points) on 4 vCPUs (Intel Xeon).", "r²SCAN single point with band energies (18 atoms, 32 k-points, bands at 28 k-points): 13 s on 16 vCPUs (Intel Xeon).", "r²SCAN single point with band energies (18 atoms, 32 k-points, bands at 3 k-points): 18 s on 4 vCPUs (Intel Xeon).", "r²SCAN+SOC single point with band energies (18 atoms, 32 k-points, with a search for the band edges over many further k-points): 20 s on 16 vCPUs (Intel Xeon).", "Together these used 12 vCPU-minutes."]}}